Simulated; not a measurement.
{"formula": "NiZnGa", "space_group": "Amm2", "property": "electric field gradients and quadrupole couplings", "method": {"name": "r²SCAN", "program": "our DFT code", "known_error": "In our tests on 74 crystals, 83 quadrupole couplings of various elements lay typically 10% from the measured ones, and within 25% four times in five, though small ones can be far off."}, "notes": ["The gradients are for atoms at rest. Vzz is the tensor's principal value of largest size. A coupling is the size of eQVzz/h, for the isotope's tabulated quadrupole moment Q (Stone, IAEA, INDC(NDS)-0833, 2021). A site's number counts its element's sites in the structure's order.", "The gradient at Ni is less sure than the known error says. In our repeats of gradients over 0.3 × 10²¹ V/m² that passed our other checks, our DFT code's and VASP's sizes differed by over a quarter at 17 of 48 sites of Ni and 12 of 44 of Ir, against 4% of all others."], "caution": "Some of these results are doubtful; see the notes after them.", "structure": {"cell": {"a": 4.139, "b": 5.159, "c": 8.287}, "sites": [["Ni", "4d", 0, 0.2458, 0], ["Zn", "2a", 0, 0, 0.2532], ["Zn", "2b", 0.5, 0, 0.4858], ["Ga", "2a", 0, 0, 0.7462], ["Ga", "2b", 0.5, 0, 0.0108]], "relaxed_in": "r²SCAN", "starting_structure": "a calculated one from the Alexandria database"}, "values": {"sites": {"Ni": {"Vzz_1e21_V_per_m2": -3.11, "asymmetry": 0.14, "isotope": "61Ni", "quadrupole_coupling_size_MHz": 12.2, "highest_NQR_line_MHz": 6.11}, "Zn1": {"Vzz_1e21_V_per_m2": 10.6, "asymmetry": 0.62, "isotope": "67Zn", "quadrupole_coupling_size_MHz": 31.3, "highest_NQR_line_MHz": 8.83}, "Zn2": {"Vzz_1e21_V_per_m2": 10.8, "asymmetry": 0.56, "isotope": "67Zn", "quadrupole_coupling_size_MHz": 31.8, "highest_NQR_line_MHz": 9.04}, "Ga1": {"Vzz_1e21_V_per_m2": 17.2, "asymmetry": 0.32, "Vzz_axis": "along a", "isotope": "69Ga", "quadrupole_coupling_size_MHz": 70.9, "highest_NQR_line_MHz": 36.1}, "Ga2": {"Vzz_1e21_V_per_m2": 16.7, "asymmetry": 0.39, "Vzz_axis": "along c", "isotope": "69Ga", "quadrupole_coupling_size_MHz": 69.1, "highest_NQR_line_MHz": 35.4}}}, "ground_state": {"method": "r²SCAN", "program": "our DFT code", "energy_above_hull_meV_per_atom": 45, "magnetic_order": "none"}, "notes_on_the_results": {"notes": ["By Löwdin's projections, Ga1's p orbital along the axis of Vzz holds 0.62 electrons, and the two across it 0.98 each on average; Ga2's p orbital along the axis of Vzz holds 0.66 electrons, and the two across it 1.01 each on average. These counts move charge from anions to cations, so they compare only between sites with like neighbours, and to about 0.03 electron. In our tests such counts followed large changes of a gradient, but not always those of about 10%.", "At Ni, Zn1 and Zn2, a coarser mesh of k-points may change the gradient by up to a quarter, or by 0.04 × 10²¹ V/m² where it is small."]}, "run_times": {"this_property": ["Our DFT code, r²SCAN single point with electric field gradients (6 atoms, 4,400 k-points): 32 s on 16 vCPUs (AMD EPYC).", "Our DFT code, r²SCAN single point with electric field gradients (6 atoms, 2,048 k-points): 69 s on 4 vCPUs (Intel Xeon).", "Our DFT code, r²SCAN single point (6 atoms, 1,000 k-points): 42 s on 4 vCPUs (Intel Xeon).", "Together these used 16 vCPU-minutes."]}}